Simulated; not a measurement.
{"formula": "C14H16F2O2", "space_group": "P-1", "property": "effective masses", "method": {"name": "r²SCAN+rVV10 without spin–orbit coupling or phonons, as the bare bands' conductivity masses, averaged over each edge's carriers at 300 K", "program": "The DFT code and BoltzTraP2 26.3.1"}, "notes": ["A carrier's mass is the harmonic mean over directions.", "The distance to the next band is the least at one k-point, among the states within 0.1 eV of the edge.", "Values are capped at 50 mₑ. A heavier mass is only rough, and the interpolation's noise can make it far too light.", "Coordinates of k are in the reciprocal axes of the conventional cell.", "The remaining notes are on the crystal's structure and ground state.", "In a crystal of molecules, the gap in r²SCAN+rVV10 was typically 35 to 45% narrower than by G₀W₀ in our tests."], "structure": {"cell": {"a": 6.243, "b": 8.544, "c": 12.369, "alpha": 67.03, "beta": 79.58, "gamma": 76.34}, "sites": [["C", "2i", 0.012, 0.0356, 0.1887], ["C", "2i", 0.0262, 0.891, 0.2924], ["C", "2i", 0.1343, 0.2127, 0.6711], ["C", "2i", 0.1619, 0.9226, 0.8803], ["C", "2i", 0.1656, 0.7706, -0.0057], ["C", "2i", 0.2634, 0.4738, 0.2058], ["C", "2i", 0.2795, 0.623, 0.761], ["C", "2i", 0.3092, 0.1703, 0.7389], ["C", "2i", 0.3229, 1.0265, 0.8435], ["C", "2i", 0.3357, 0.3686, 0.3292], ["C", "2i", 0.3475, 0.8023, 0.5468], ["C", "2i", 0.3477, 0.4728, 0.8451], ["C", "2i", 0.4138, 0.6079, 0.1423], ["C", "2i", 0.43, 0.7326, 0.6689], ["H", "2i", 0.0769, 0.6771, 0.9899], ["H", "2i", 0.0822, 0.8138, 0.0666], ["H", "2i", 0.0918, 0.5385, 0.2175], ["H", "2i", 0.1337, 0.1191, 0.1624], ["H", "2i", 0.1245, 0.3246, 0.5899], ["H", "2i", 0.1611, 0.8607, 0.3456], ["H", "2i", 0.1037, 0.6734, 0.756], ["H", "2i", 0.1856, 0.8854, 0.5477], ["H", "2i", 0.2289, 0.4001, 0.9085], ["H", "2i", 0.331, 0.6962, 0.5223], ["H", "2i", 0.3642, 0.7092, 0.1807], ["H", "2i", 0.4039, 0.3584, 0.0929], ["H", "2i", 0.435, 0.2505, 0.7096], ["H", "2i", 0.435, 0.8425, 0.6929], ["H", "2i", 0.4598, 0.9933, 0.8961], ["H", "2i", 0.4611, 0.8777, 0.4799], ["O", "2i", 0.2669, 0.364, 0.1452], ["O", "2i", 0.388, 0.6889, 0.019], ["F", "2i", 0.1893, 0.2596, 0.3918], ["F", "2i", 0.3119, 0.4833, 0.3866]], "relaxed_in": "r²SCAN+rVV10", "starting_structure": "a measured one from the Crystallography Open Database"}, "values": {"electron_mass_mₑ": 5.3, "electron_masses_by_direction_mₑ": {"at 21° from [1−10]": 2.6, "at 7° from [110]": 7.3, "at 6° from the normal to the ab plane": 27}, "electron_density_of_states_mass_mₑ": 6.2, "effective_density_of_conduction_states_at_300_K_per_cm3": 3.9e+20, "conduction_bottom_at": "zone-boundary point k = (0.5, 0, 0)", "distance_to_the_next_conduction_band_eV": 0.04, "hole_mass_mₑ": 7.1, "hole_masses_by_direction_mₑ": {"at 13° from [1−10]": 2.8, "at 16° from a": 21, "at 6° from the normal to the ab plane": "over 50"}, "hole_density_of_states_mass_mₑ": 6.8, "effective_density_of_valence_states_at_300_K_per_cm3": 4.5e+20, "valence_top_at": "zone-boundary point k = (0, 0.5, 0)", "distance_to_the_next_valence_band_eV": 0.03}, "ground_state": {"method": "r²SCAN+rVV10", "program": "dft", "energy_above_hull_meV_per_atom": 203, "magnetic_order": "none"}, "notes_on_the_results": {"notes": ["Holes, whose edge lies at the zone-boundary point k = (0, 0.5, 0): 2.77 mₑ at 13° from [1−10], 21.0 at 16° from a and 69 at 6° from the normal to the ab plane, with a harmonic mean of 7.09. Their density-of-states mass, with all bands and valleys, is 6.84 mₑ. At the edge's own wavevector, the next band lies 0.25 eV lower. Among the states within 0.1 eV of the edge, that vertical distance falls to about 0.03 eV.", "The remaining notes are on the crystal's structure and ground state.", "Its volume ends 6% smaller than in the measured structure from which it began. The calculation leaves out thermal and zero-point expansion."], "on_the_method": {"known_error": "We have no test on crystals of molecules or on bands as narrow as its electrons' and holes', whose masses depend strongly on the functional, and whose real carriers often hop as small polarons."}}, "run_times": {"this_property": ["r²SCAN+rVV10 single point with band energies, 6 runs (68 atoms, 18 k-points): from 6 s (bands at 1 k-point) to 86 s (bands at 320 k-points) on 16 vCPUs (Intel Xeon), summing to 4.9 min.", "BoltzTraP2, band interpolation and Boltzmann transport (68 atoms, 8 bands, 408 irreducible k-points): 5 s on 4 vCPUs (AMD EPYC).", "Together these used 79 vCPU-minutes."]}}